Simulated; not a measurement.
{"formula": "NpSbTe", "space_group": "P4/nmm", "property": "Bader charges", "method": {"name": "r²SCAN+rVV10, with Bader's analysis of the density", "program": "our DFT code", "known_error": "In our tests on over 100 crystals, our DFT code's and VASP's mean charges of an element differed by 0.01 e in the median, and by about 0.3 e at most, in perchlorates, where our DFT code's match a calculation with all the electrons."}, "notes": ["A Bader charge is not an oxidation state: in a salt it's usually smaller, and in an alloy it also counts how the atoms share the space.", "Our own script averages the atoms' charges, and gives any maximum of the density on a bond between two like atoms of a non-metal or metalloid to those atoms.", "Electrons between the atoms, as in an electride, count as an atom's unless the density has a maximum there.", "The values leave out spin–orbit coupling.", "The remaining notes are on the crystal's structure and ground state.", "A partly filled 5f shell has several states in r²SCAN, and a calculation can end in one that is up to 0.1 eV per atom above the lowest, with another gap and another ranking of the magnetic orders. In our tests, r²SCAN's volumes for metals with moments on uranium, plutonium or americium ran from 6% too small to 15% too large.", "The ground state's moments on neptunium are the spins alone, without the orbital moments that spin–orbit coupling brings. The real moments on neptunium, and their order, may be quite different, and in many such metals they vanish.", "DFT can miss strong correlation in the 5f bands of neptunium, so the real states at the Fermi level may be quite different.", "r²SCAN+rVV10 can give a metal moments that are too large, or that the real one lacks, and can choose the wrong order."], "caution": "The crystal's structure or ground state is in some doubt; see the notes after the results.", "structure": {"origin_choice": 2, "cell": {"a": 4.325, "c": 9.305}, "sites": [["Np", "2c", 0.25, 0.25, 0.2749], ["Sb", "2a", 0.75, 0.25, 0], ["Te", "2c", 0.25, 0.25, 0.6283]], "relaxed_in": "r²SCAN+rVV10", "starting_structure": "a calculated one from the Materials Project"}, "values": {"mean_charges_e": {"Np": 1.55, "Sb": -0.49, "Te": -1.06}, "mean_basin_volumes_Å3": {"Np": 22.4, "Sb": 29.2, "Te": 35.5}}, "ground_state": {"method": "r²SCAN+rVV10", "program": "our DFT code", "energy_above_hull_meV_per_atom": 0, "magnetic_order": "antiferromagnetic"}, "notes_on_the_results": {"notes": ["The remaining notes are on the crystal's structure and ground state.", "In its magnetic order, a distortion strains the crystal by up to 0.7% and shifts atoms by up to 0.04 Å, which is averaged out in the structure that is given.", "The ground state's bands, in r²SCAN+rVV10, touch or overlap only slightly, and that functional can close a real gap.", "Spin–orbit coupling takes the ground state's density of states at the Fermi level from 0.15 to 0.19 per eV per atom."]}, "run_times": {"this_property": ["Our DFT code, r²SCAN+rVV10 single point with Bader charges (12 atoms, 252 k-points, spin-polarised): 97 s on 16 vCPUs (AMD EPYC)."]}}